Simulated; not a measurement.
{"formula": "HgZn2Te3", "space_group": "Cc", "property": "refractive index and optical absorption", "method": {"name": "r²SCAN+rVV10 by independent particles, moved to HSE06's gap, without excitons, local fields, phonons or spin–orbit coupling", "program": "dft", "known_error": "In our tests on 54 crystals with direct gaps over 1.2 eV, it missed the refractive index measured below the gap by 3% on average, while Abbe numbers were about a quarter too high, and absorption near the edge was often only half the measured."}, "notes": ["The onsets share the error of HSE06's gap. In our tests on 150 semiconductors to which it gave 1 to 4 eV, HSE06 missed the measured gap by 0.3 eV on average, and was up to about 1 eV too narrow in ionic ones.", "The remaining notes are on the crystal's structure and ground state.", "Without spin–orbit coupling, a narrow gap in r²SCAN+rVV10 of a compound of Sb, Te, Hg or Tl can be too wide as well as too narrow.", "With spin–orbit coupling a gap in r²SCAN+rVV10 is usually too narrow, so it needn't be nearer the real one than the gap without."], "caution": "Some of these results are doubtful; see the notes after them.", "structure": {"cell": {"a": 7.609, "b": 13.22, "c": 7.603, "beta": 109.23}, "sites": [["Hg", "4a", 0, 0.0868, 0], ["Zn", "4a", 0.0021, 0.2538, 0.5027], ["Zn", "4a", 0.0018, 0.417, 0.0013], ["Te", "4a", 0.1088, 0.418, 0.3689], ["Te", "4a", 0.1344, 0.2604, 0.871], ["Te", "4a", 0.1372, 0.0925, 0.3911]], "relaxed_in": "r²SCAN+rVV10", "starting_structure": "a calculated one from the Alexandria database"}, "values": {"refractive_index_at_long_wavelengths": 2.94, "electronic_permittivity": 8.64, "refractive_index_at_589_nm": 3.36, "refractive_index_at_589_nm_by_polarisation": {"at 32° from c": 3.33, "along b": 3.35, "at 51° from a": 3.4}, "birefringence_at_long_wavelengths": 0.035, "birefringence_at_589_nm": 0.068, "abbe_number": null, "onset_of_direct_absorption_at_1_per_μm_eV": 1.49, "onset_above_band_gap_eV": 0.05, "onset_of_direct_absorption_at_10_per_μm_eV": 2.52, "direct_absorption_at_589_nm_per_μm": 5.3, "efficiency_of_an_ideal_solar_cell_0.5_μm_thick_by_direct_absorption_percent": 30.5}, "ground_state": {"method": "r²SCAN+rVV10", "program": "dft", "energy_above_hull_meV_per_atom": 4, "magnetic_order": "none"}, "notes_on_the_results": {"notes": ["Every transition is moved up by 0.47 eV, which makes the least direct gap 1.44 eV, as in HSE06. That is also its band gap.", "The transition across r²SCAN+rVV10's least direct gap, at Γ, is allowed: its Kane energy 2|p|²/m is 12.86 eV, as a mean over polarisations. That is summed over the 3 transitions within about 0.03 eV of the lowest.", "The polarisations' onsets lie close together: their spread, from where one reaches 1 per μm to where all do, is 0.01 eV.", "Up to 8 eV, the mean ε₂, smoothed, has peaks of 10 at 3.1 eV, 13 at 5.1 eV and 9.2 at 6.6 eV.", "Light of 589 nm lies above the direct gap, so the index there is the real part of a complex one, which we haven't tested and which can change fast with the wavelength. The mean index rises by 0.3812 from 656 to 486 nm, for an Abbe number of 6.2, which doesn't count, since the crystal absorbs at or near those wavelengths.", "Sunlight (AM1.5G) offers 31.2 mA/cm² above the band gap of 1.44 eV, of which a film 500 nm thick on a mirror, with no reflection at its front, absorbs 29.0. With only the radiative loss of a perfect absorber with that gap, a film's efficiency would be 30.5%.", "Spin–orbit coupling, which is left out, narrows the least direct gap by 0.30 eV, and may move the onsets by as much. The absorption at 589 nm could then be much stronger. A solar cell's efficiency could be far from this one."]}, "run_times": {"this_property": ["HSE06 single point (12 atoms, 36 k-points): 22 s on 16 vCPUs (AMD EPYC).", "r²SCAN+rVV10 single point with independent-particle optics, 2 runs (12 atoms, 96 k-points): 33 s (1 k-point for the optics, 20 empty bands) and 8.9 min (64 empty bands) on 16 vCPUs (AMD EPYC).", "Together these used 2.6 vCPU-hours."]}}